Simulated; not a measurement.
{"material": "amorphous ZrO₂", "defect": "Br in place of O", "method": "These results are calculated by density functional theory, in the hybrid HSE06 unless a key names another functional. The film is modelled by 6 periodic cells, with no surface, which were chosen from 12 for a low energy and a wide gap. First the learned potential PET-MAD-S 1.6 quenched them from the melt at about 70 K/ps, with springs to keep hot anions from pairing. r²SCAN then aged each by keeping whichever of over 100 local disturbances lowered it, and r²SCAN+rVV10 relaxed it to zero stress. Plain r²SCAN then relaxed its atoms once more. Each site is a random O atom of a cell. The film only relaxes about the defect, and isn't melted or annealed with it, so an impurity that was there during growth may be bonded otherwise. Our plane-wave PAW DFT code relaxed each charge at fixed volume and spin, first in r²SCAN (500 eV) from distorted starts and from the neighbouring charges' structures, and then in HSE06 (450 eV) from the best of those, at Γ. Spin–orbit coupling and zero-point motion are left out. Charged cells have Kumagai and Oba's correction, and vertical levels that of Gake et al., both in our own code, with the film's dielectric constants from perturbation theory in r²SCAN, at Γ in one to three of its cells.", "known_error": "In our tests, mostly on vacancies, H and main-group guests in oxides and nitrides, a site's thermodynamic level in HSE06 moved by 0.05 eV in VASP at the same structures (root mean square), by 0.2 in a cell four times as large, and by 0.2 with 60% more starts, which moved a mean of six sites by 0.1. Most hardly moved, and a few by 1 eV or more. Those starts moved HSE06's vertical levels by 0.4 eV, and formation energies in both HSE06 and r²SCAN by 0.2, apart from two sites in Si₃N₄. Where we compared them, HSE06's gaps of such cells lay from about 1.5 eV under measured ones (SiO₂ and AlN) to about 1 over (Nb₂O₅), so whether a level near an edge is in a real film's gap isn't settled.", "check_against_measurements": "In HSE06, eleven vertical levels in amorphous oxides were 0.9 eV from measured absorption, photoemission and detrapping energies (root mean square), which misses our bar of 0.6, though an absorption also has the attraction that these leave out. The error in a change was 1.2 eV, against 2.1 for predicting none. HSE06's thermodynamic levels in two silicate glasses failed against redox potentials in melts: under 80% of pairs were in order, and changes were worse than predicting none. A melt compensates each charge and these cells don't, and the errors follow the defect's charge, by about 1 eV for each unit.", "definitions": "A level is the Fermi level at which two relaxed charges are equal in energy, whatever barrier lies between them. A vertical level keeps the atoms of its first charge, and has no attraction between electron and hole. Each method's edges are its own highest filled and lowest empty levels of the same cell with nothing added. They can be tail states, and they and the film's own traps can lie on the miscoordinated atoms that a fast quench leaves. U is the level at which a charge gains an electron less that at which it loses one. It is given only at sites where every carrier is on or beside the defect, so its mean needn't be the difference of the mean levels. A carrier counts as spread if under about half of it lies in a sphere of 15 atoms' volume. So small a cell can't hold a shallow, hydrogen-like state. A state with no unpaired electron is spin-restricted. Each method has its own state of each charge, which is the lowest that it found, except that one with a spread carrier has to be 0.7 eV lower to count, and one with a carrier trapped elsewhere 0.5 eV. Charges that weren't tried can be lower, as the film itself can trap further carriers. A bond is any contact within 0.45 Å of the covalent radii's sum that no third atom bridges at over 80°. Formation energies have the Fermi level at the method's own valence edge, and exchange atoms with solid Br₂ and O₂ molecules. They leave out what the glass itself gained, where undoing the defect shows a gain. An atom's spin or share is that in its Voronoi cell.", "charges_tried": ["+1", "0", "−1"], "site": "6 of 6", "place_angstrom": [10.56, 3.95, 4.82], "bonds_of_the_O_that_was_there_in_r2scan": "Zr at 2.04, Zr at 2.10, Zr at 2.10 Å", "the_host_cells_atoms_by_number_of_bonds_in_r2scan": {"O": {"2": 3, "3": 46, "4": 23}, "Zr": {"5": 1, "6": 15, "7": 19, "8": 1}}, "structure_before_relaxing_made_from_the_r2scan_host": {"lattice_angstrom": [[10.994, 0.081, 0.074], [0.081, 10.905, 0.126], [0.074, 0.126, 11.398]], "positions_angstrom": {"O1": [4.86, 6.27, 2.72], "O2": [1.33, 9.78, 9.16], "O3": [1.56, 4.63, 2.19], "O4": [8.63, 9.08, 5.44], "O5": [1.15, 8.59, 0.86], "O6": [3.17, 3.55, 7.18], "O7": [1.29, 1.63, 1.76], "O8": [3.25, 0.79, 4.55], "O9": [8.78, 1.88, 11.35], "O10": [1.94, 6.89, 8.3], "O11": [4.23, 0.2, 7.14], "O12": [4.74, 4.0, 4.58], "O13": [1.36, 8.25, 5.72], "O14": [10.68, 7.02, 3.38], "O15": [9.12, 9.49, 0.29], "O16": [6.85, 5.17, 5.95], "O17": [9.93, 2.84, 2.06], "O18": [4.96, 5.86, 8.53], "O19": [7.55, 9.6, 9.31], "O20": [2.74, 5.62, 5.71], "O21": [7.05, 10.8, 6.62], "O22": [7.15, 7.21, 10.56], "O23": [6.08, 8.7, 4.34], "O24": [2.41, 1.27, 8.63], "O25": [8.53, 10.79, 3.04], "O26": [8.61, 3.41, 7.22], "O27": [5.68, 0.13, 3.44], "O28": [7.58, 5.42, 1.07], "O29": [0.25, 1.06, 4.26], "O30": [7.29, 3.99, 10.38], "O31": [9.87, 10.48, 9.27], "O32": [3.7, 9.11, 5.3], "O33": [3.99, 8.4, 8.26], "O34": [10.1, 6.32, 1.08], "O35": [4.88, 6.81, 5.82], "O36": [9.74, 4.17, 11.08], "O37": [2.22, 6.03, 0.09], "O38": [5.79, 3.35, 7.77], "O39": [5.4, 1.76, 5.48], "O40": [8.26, 4.4, 3.23], "O41": [3.13, 10.69, 11.05], "O42": [4.65, 7.76, 10.76], "O43": [3.84, 3.52, 2.21], "O44": [0.65, 4.57, 8.17], "O45": [1.56, 3.14, 10.99], "O46": [7.77, 1.54, 8.84], "O47": [0.28, 0.12, 0.01], "O48": [0.97, 2.34, 6.91], "O49": [8.19, 2.13, 5.07], "O50": [9.76, 0.25, 6.69], "O51": [10.43, 7.45, 10.1], "O52": [6.68, 10.76, 0.66], "O53": [9.17, 5.47, 8.89], "O54": [4.88, 5.27, 11.4], "O55": [10.93, 6.08, 6.26], "O56": [7.51, 7.74, 2.2], "O57": [3.2, 4.48, 9.71], "O58": [2.13, 3.36, 4.54], "O59": [9.99, 8.19, 7.39], "O60": [2.49, 6.91, 3.2], "O61": [8.65, 6.5, 4.8], "O62": [4.62, 2.54, 10.69], "O63": [10.85, 9.64, 4.29], "O64": [10.77, 2.22, 9.39], "O65": [2.59, 9.57, 2.97], "O66": [6.43, 2.47, 2.07], "O67": [5.2, 10.3, 9.78], "O68": [3.85, 0.82, 1.68], "O69": [1.78, 10.8, 6.7], "O70": [5.13, 8.7, 1.71], "O71": [6.96, 8.06, 7.41], "Zr72": [1.81, 3.17, 8.94], "Zr73": [4.86, 4.76, 6.45], "Zr74": [8.81, 6.31, 2.68], "Zr75": [0.59, 2.77, 3.28], "Zr76": [10.78, 2.15, 0.3], "Zr77": [8.27, 11.0, 10.63], "Zr78": [2.06, 10.68, 1.35], "Zr79": [8.59, 9.63, 7.56], "Zr80": [4.85, 0.69, 11.36], "Zr81": [5.99, 8.37, 9.26], "Zr82": [1.09, 4.3, 6.12], "Zr83": [8.92, 3.3, 9.26], "Zr84": [1.01, 6.73, 1.73], "Zr85": [5.31, 10.55, 5.5], "Zr86": [2.97, 1.64, 6.38], "Zr87": [1.74, 10.13, 4.79], "Zr88": [10.83, 6.56, 8.28], "Zr89": [9.38, 0.24, 4.6], "Zr90": [4.16, 8.17, 3.35], "Zr91": [8.58, 4.17, 5.24], "Zr92": [4.9, 2.08, 3.3], "Zr93": [6.91, 7.29, 5.61], "Zr94": [7.09, 1.93, 6.89], "Zr95": [8.93, 6.11, 10.81], "Zr96": [6.99, 9.75, 2.47], "Zr97": [0.28, 0.51, 7.99], "Zr98": [10.95, 9.33, 10.79], "Zr99": [10.35, 7.87, 5.25], "Zr100": [8.01, 3.36, 1.32], "Zr101": [3.33, 10.3, 8.94], "Zr102": [2.94, 4.11, 0.49], "Zr103": [3.01, 7.53, 6.56], "Zr104": [3.26, 4.99, 3.58], "Zr105": [5.44, 4.09, 9.67], "Zr106": [3.37, 6.56, 9.74], "Zr107": [5.81, 6.78, 0.9], "Br108": [10.56, 3.95, 4.82]}}, "gap_in_hse06_ev": 5.24, "gap_in_r2scan_ev": 4.07, "levels": [{"charges": "+1/0", "above_valence_edge_in_hse06_ev": 4.09, "below_conduction_edge_in_hse06_ev": 1.15, "above_valence_edge_in_r2scan_ev": 3.28, "notes_on_hse06": ["Here a carrier lies mainly on the film's atoms beyond the defect's first neighbours at charge 0, in a trap that the film has anyway or that the defect made."]}, {"charges": "0/−1", "above_valence_edge_in_hse06_ev": 3.9, "below_conduction_edge_in_hse06_ev": 1.33, "above_valence_edge_in_r2scan_ev": 3.13, "notes_on_hse06": ["Here a carrier lies mainly on the film's atoms beyond the defect's first neighbours at charge 0 and −1, in a trap that the film has anyway or that the defect made."]}, {"charges": "+1/−1", "above_valence_edge_in_hse06_ev": 4.0, "below_conduction_edge_in_hse06_ev": 1.24, "above_valence_edge_in_r2scan_ev": 3.21, "notes_on_hse06": ["Here a carrier lies mainly on the film's atoms beyond the defect's first neighbours at charge −1, in a trap that the film has anyway or that the defect made."]}], "states_in_hse06": [{"charge": "+1", "unpaired_electrons": 0, "lowest_of_the_charges_tried_at_fermi_levels": "below 4.00 eV", "formation_energy_in_r2scan_ev": 1.85, "correction_included_in_hse06_ev": 0.19, "bonds_of_the_added_Br": "Zr at 2.66, Zr at 2.69, Zr at 3.28 Å", "unpaired_electrons_tried_in_either_method": [0], "starts": {"HSE06": 1, "r²SCAN": 8}, "largest_force_ev_per_angstrom": 0.031, "relaxed_positions_of_atoms_that_moved_over_0.15_angstrom": {"O3": [1.78, 4.84, 2.17], "O4": [8.46, 8.81, 5.5], "O7": [1.15, 1.45, 1.74], "O8": [3.3, 0.64, 4.59], "O9": [8.79, 1.88, 11.06], "O12": [5.02, 4.25, 4.58], "O13": [1.31, 8.07, 5.76], "O15": [9.07, 9.49, 0.15], "O16": [6.88, 5.33, 6.24], "O17": [9.54, 2.57, 1.91], "O23": [6.0, 8.88, 4.32], "O25": [8.69, 10.75, 3.19], "O27": [5.98, 0.5, 3.57], "O29": [0.79, 0.86, 4.14], "O31": [9.84, 10.51, 9.12], "O39": [5.28, 1.91, 5.66], "O40": [7.75, 4.39, 3.46], "O43": [3.71, 3.37, 2.35], "O49": [7.8, 2.42, 5.05], "O50": [9.74, 0.32, 6.48], "O55": [10.69, 5.8, 6.23], "O58": [2.47, 3.22, 4.71], "O62": [4.69, 2.4, 10.69], "O63": [10.77, 9.65, 4.52], "O66": [6.39, 2.52, 1.84], "O68": [3.58, 0.68, 1.73], "Zr75": [2.51, 1.86, 3.14], "Zr78": [1.88, 10.47, 1.21], "Zr79": [8.56, 9.66, 7.42], "Zr80": [4.81, 0.62, 11.52], "Zr82": [1.22, 4.23, 6.17], "Zr87": [1.76, 9.96, 4.87], "Zr89": [9.83, 0.55, 4.42], "Zr91": [8.5, 4.44, 5.47], "Zr92": [6.19, 2.71, 3.78], "Zr96": [7.06, 9.86, 2.61], "Zr98": [10.87, 9.34, 10.64], "Zr100": [7.96, 3.31, 1.02], "Br108": [10.67, 3.71, 4.12]}}, {"charge": "0", "unpaired_electrons": 1, "carriers": "some trapped elsewhere in the film", "formation_energy_in_r2scan_ev": 5.13, "bonds_of_the_added_Br": "Zr at 2.69, Zr at 2.69, Zr at 3.34, Zr at 3.37 Å", "atoms_with_most_spin": [{"atom": "Zr91", "spin": 0.35, "from_the_added_atom_angstrom": 2.7, "bonds": "O at 2.04, O at 2.04, O at 2.10, O at 2.17, O at 2.34, Br at 2.69 Å"}, {"atom": "Zr94", "spin": 0.13, "from_the_added_atom_angstrom": 4.9, "bonds": "O at 2.03, O at 2.08, O at 2.12, O at 2.13, O at 2.15, O at 2.23 Å"}, {"atom": "Zr92", "spin": 0.11, "from_the_added_atom_angstrom": 4.5, "bonds": "O at 2.00, O at 2.14, O at 2.15, O at 2.17, O at 2.21, O at 2.23 Å"}], "other_minima": [{"uncorrected_energy_over_this_in_hse06_ev": 0.1, "unpaired_electrons": 1}], "unpaired_electrons_tried_in_either_method": [1], "starts": {"HSE06": 4, "r²SCAN": 16}, "largest_force_ev_per_angstrom": 0.02, "relaxed_positions_of_atoms_that_moved_over_0.15_angstrom": {"O3": [1.76, 4.87, 2.16], "O4": [8.47, 8.79, 5.51], "O7": [1.15, 1.45, 1.73], "O9": [8.78, 1.89, 11.07], "O12": [5.03, 4.24, 4.54], "O16": [6.9, 5.44, 6.34], "O17": [9.54, 2.56, 1.92], "O23": [6.0, 8.88, 4.3], "O25": [8.71, 10.7, 3.17], "O27": [6.0, 0.46, 3.56], "O29": [0.75, 0.92, 4.15], "O39": [5.35, 1.9, 5.63], "O40": [7.72, 4.3, 3.43], "O43": [3.67, 3.39, 2.32], "O49": [8.05, 2.09, 4.92], "O50": [9.74, 0.33, 6.51], "O55": [10.87, 5.93, 6.24], "O58": [2.46, 3.24, 4.7], "O62": [4.7, 2.4, 10.67], "O63": [10.74, 9.69, 4.59], "O66": [6.38, 2.49, 1.84], "O68": [3.58, 0.69, 1.73], "Zr75": [2.49, 1.87, 3.14], "Zr78": [1.89, 10.49, 1.21], "Zr80": [4.81, 0.63, 11.52], "Zr82": [1.24, 4.27, 6.17], "Zr87": [1.73, 9.99, 4.86], "Zr89": [9.76, 0.65, 4.43], "Zr91": [8.37, 4.35, 5.43], "Zr92": [6.3, 2.65, 3.83], "Zr96": [7.07, 9.85, 2.61], "Zr98": [10.87, 9.35, 10.64], "Zr100": [7.94, 3.31, 1.05], "Zr102": [2.91, 4.25, 0.55], "Br108": [10.66, 3.85, 4.13]}}, {"charge": "−1", "unpaired_electrons": 0, "carriers": "some trapped elsewhere in the film", "lowest_of_the_charges_tried_at_fermi_levels": "above 4.00 eV", "formation_energy_in_r2scan_ev": 8.26, "correction_included_in_hse06_ev": -0.02, "bonds_of_the_added_Br": "Zr at 2.67, Zr at 2.71, Zr at 3.31, Zr at 3.38 Å", "trapped_pairs": [{"what": "a pair of electrons", "mainly_on": [{"atom": "Zr91", "share": 0.23, "from_the_added_atom_angstrom": 2.7, "bonds": "O at 2.04, O at 2.05, O at 2.12, O at 2.19, O at 2.38, Br at 2.71 Å"}, {"atom": "Zr73", "share": 0.17, "from_the_added_atom_angstrom": 6.0, "bonds": "O at 2.03, O at 2.04, O at 2.08, O at 2.31, O at 2.40, O at 2.51, O at 2.78 Å"}, {"atom": "Zr94", "share": 0.12, "from_the_added_atom_angstrom": 4.9, "bonds": "O at 2.06, O at 2.09, O at 2.10, O at 2.13, O at 2.19, O at 2.22 Å"}]}], "other_minima": [{"uncorrected_energy_over_this_in_hse06_ev": 0.58, "unpaired_electrons": 2}], "unpaired_electrons_tried_in_either_method": [0, 2], "starts": {"HSE06": 2, "r²SCAN": 29}, "largest_force_ev_per_angstrom": 0.023, "relaxed_positions_of_atoms_that_moved_over_0.15_angstrom": {"O3": [1.73, 4.89, 2.14], "O4": [8.45, 8.82, 5.51], "O5": [1.03, 8.59, 0.76], "O7": [1.15, 1.46, 1.72], "O8": [3.3, 0.65, 4.59], "O9": [8.78, 1.89, 11.08], "O12": [5.01, 4.25, 4.45], "O13": [1.33, 8.11, 5.76], "O15": [9.06, 9.52, 0.15], "O16": [6.99, 5.55, 6.45], "O17": [9.55, 2.55, 1.93], "O20": [2.63, 5.62, 5.58], "O23": [5.98, 8.9, 4.29], "O25": [8.71, 10.7, 3.15], "O27": [6.0, 0.48, 3.58], "O29": [0.75, 0.91, 4.14], "O38": [5.85, 3.32, 7.95], "O39": [5.29, 1.94, 5.66], "O40": [7.75, 4.33, 3.44], "O43": [3.62, 3.39, 2.3], "O49": [8.09, 2.08, 4.92], "O50": [9.74, 0.33, 6.51], "O55": [10.79, 5.93, 6.25], "O58": [2.45, 3.21, 4.7], "O63": [10.73, 9.69, 4.59], "O66": [6.39, 2.52, 1.87], "O68": [3.58, 0.68, 1.71], "O71": [6.75, 8.22, 7.37], "Zr73": [5.2, 4.6, 6.45], "Zr75": [2.5, 1.86, 3.14], "Zr77": [8.14, 10.99, 10.55], "Zr78": [1.88, 10.49, 1.2], "Zr79": [8.54, 9.69, 7.41], "Zr80": [4.79, 0.64, 11.5], "Zr87": [1.72, 9.99, 4.87], "Zr89": [9.75, 0.66, 4.41], "Zr91": [8.34, 4.38, 5.47], "Zr92": [6.32, 2.69, 3.88], "Zr96": [7.05, 9.88, 2.6], "Zr98": [10.86, 9.36, 10.63], "Zr100": [7.94, 3.31, 1.07], "Zr102": [2.89, 4.25, 0.54], "Br108": [10.64, 3.84, 4.14]}}]}